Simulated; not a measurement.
{"formula": "CaMoO4", "space_group": "I4_1/a", "property": "spin–orbit splittings at the band edges", "method": {"name": "r²SCAN with spin–orbit coupling", "program": "dft", "known_error": "In our tests on 11 semiconductors with no atom heavier than tellurium, r²SCAN's split-off energies were typically 5% under the measured ones (in Carrier and Wei, arXiv:cond-mat/0403409), while its gaps are usually too narrow, and its spin splittings have had only one test against measurement (Sakano et al., arXiv:1205.3005)."}, "notes": ["The bands, and so the gap, were made self-consistent with spin–orbit coupling, with no atom moved.", "The crystal has an inversion, which with time reversal keeps every level twofold, so no band's spins are split.", "The remaining notes are on the crystal's structure and ground state.", "In a wide-gap oxide of Ti, V, Nb, Ta, Mo or W, the gap in r²SCAN is typically 0 to 15% below the measured edge of absorption, by our tests."], "caution": "The crystal's structure or ground state is in some doubt; see the notes after the results.", "structure": {"origin_choice": 2, "cell": {"a": 5.226, "c": 11.383}, "sites": [["Ca", "4a", 0, 0.25, 0.125], ["Mo", "4b", 0, 0.25, 0.625], ["O", "16f", 0.1506, 0.0075, 0.7097]], "relaxed_in": "r²SCAN", "starting_structure": "a measured one from the Crystallography Open Database"}, "values": {"r²SCAN_gap_without_the_coupling_eV": 3.8, "r²SCAN_gap_with_the_coupling_eV": 3.8, "valence_top_at": "Γ", "conduction_bottom_at": "Γ", "valence_spin_splitting_meV": 0, "valence_spin_splitting_coefficient_α_eV_Å": 0, "conduction_spin_splitting_meV": 0, "conduction_spin_splitting_coefficient_α_eV_Å": 0}, "measured": ["Measured: band gap 4.76 eV (single crystal, optical absorption edge).", "Measured: band gap 3.87 eV (powder, optical band gap).", "Measured: band gap 4.5 eV (tetragonal scheelite, single crystal, optical absorption)."], "ground_state": {"method": "r²SCAN", "program": "dft", "energy_above_hull_meV_per_atom": 0, "magnetic_order": "none"}, "notes_on_the_results": {"notes": ["Without the coupling, neither edge is a threefold level that lies clear of the other bands, so no split-off energy is given.", "The remaining notes are on the crystal's structure and ground state.", "Learned potentials relaxed some other structures of this formula and put them higher, and DFT didn't calculate them, so one may still be lower."]}, "run_times": {"this_property": ["r²SCAN+SOC single point with band energies (12 atoms, 75 k-points, with a search for the band edges): 29 s on 16 vCPUs (Intel Xeon)."]}}